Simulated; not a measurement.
{"material": "amorphous Zr₆₇W₃₃", "nominal_atomic_percent": {"W": 33.0, "Zr": 67.0}, "how_its_cells_were_made": "The learned potential PET-MAD-S 1.6 cooled 6 melts of about 100 atoms (starting temperature 2200 to 2500 K) at 17 to 52 K/ps, with its pressure corrected to DFT's, to 45% of their starting temperature, and then to 300 K in a few ps. VASP, in r²SCAN at one k-point, without spin, then relaxed each glass's atoms and volume at 0 K. So fast a quench leaves more disorder than a real glass has, and the composition may really crystallise or unmix.", "cell": "Number 3 of 6. One cell's values scatter about the glass's.", "atoms_in_the_cell": {"W": 33, "Zr": 67}, "structure": {"method": "A learned potential's quench, relaxed in r²SCAN by VASP.", "cubic_cell_side_angstrom": 12.78, "positions_angstrom": {"W": [[1.64, 0.54, 6.07], [2.3, 3.36, 0.78], [0.89, 1.49, 12.33], [5.87, 6.09, 8.91], [2.82, 7.73, 12.18], [1.65, 11.57, 8.14], [2.57, 10.3, 0.92], [9.2, 4.11, 12.47], [2.09, 9.06, 7.05], [4.82, 2.82, 0.47], [4.37, 9.66, 11.26], [6.27, 12.14, 4.74], [0.85, 6.61, 10.6], [3.79, 0.79, 4.44], [8.17, 9.89, 5.48], [2.39, 6.23, 6.24], [0.16, 5.12, 5.88], [2.7, 9.49, 3.93], [3.59, 11.18, 5.77], [9.3, 2.49, 1.52], [10.86, 10.39, 5.61], [1.77, 12.04, 3.41], [0.63, 11.85, 0.3], [10.49, 1.1, 8.92], [1.79, 7.89, 2.16], [4.39, 11.32, 2.81], [5.67, 9.58, 4.36], [3.94, 10.3, 8.65], [0.72, 10.84, 5.52], [8.89, 12.53, 10.52], [12.08, 6.97, 2.34], [12.3, 9.81, 7.8], [11.93, 12.45, 7.39]], "Zr": [[11.34, 3.41, 4.0], [9.47, 2.77, 6.62], [6.36, 11.14, 7.19], [4.68, 8.34, 6.57], [11.74, 0.66, 1.91], [3.39, 7.31, 9.13], [3.83, 1.82, 11.02], [6.14, 1.0, 2.47], [1.43, 5.18, 3.35], [5.54, 7.09, 11.58], [10.72, 11.03, 12.54], [10.15, 5.65, 5.52], [9.43, 10.73, 8.56], [3.23, 4.8, 11.15], [2.69, 3.17, 6.02], [9.55, 11.33, 3.32], [6.95, 7.14, 3.24], [4.76, 8.71, 1.45], [5.33, 11.9, 0.15], [12.45, 10.12, 2.74], [1.25, 1.46, 9.1], [5.05, 5.18, 6.32], [4.27, 3.45, 3.34], [12.38, 2.56, 6.87], [0.01, 3.7, 10.9], [7.69, 9.73, 11.75], [6.48, 4.33, 11.11], [1.26, 2.16, 3.47], [4.07, 0.47, 7.79], [6.52, 8.87, 9.13], [12.01, 3.62, 1.15], [5.89, 11.92, 10.13], [1.01, 5.77, 0.34], [7.4, 7.34, 6.38], [9.65, 5.46, 2.26], [0.28, 7.13, 8.07], [8.75, 1.57, 3.87], [9.23, 3.23, 9.89], [10.14, 8.02, 7.22], [10.79, 1.41, 11.91], [0.11, 8.76, 12.73], [9.04, 12.66, 6.25], [3.07, 0.69, 1.35], [7.8, 4.66, 7.68], [7.59, 4.42, 4.45], [4.02, 5.7, 1.23], [2.7, 12.0, 10.99], [7.33, 1.3, 8.58], [0.14, 7.93, 5.03], [8.47, 12.47, 0.72], [11.03, 6.14, 12.05], [11.08, 5.11, 8.61], [12.2, 11.8, 10.18], [3.99, 6.86, 4.03], [4.9, 3.35, 8.7], [7.2, 10.19, 2.16], [1.85, 4.52, 8.45], [7.98, 6.75, 0.23], [7.31, 1.71, 11.93], [6.84, 4.14, 1.52], [11.79, 0.25, 4.64], [6.17, 2.1, 5.76], [10.03, 8.63, 1.06], [9.87, 8.26, 3.99], [1.42, 9.43, 10.11], [8.5, 6.69, 9.97], [11.01, 8.6, 10.25]]}}, "density": {"method": "The volume that VASP's r²SCAN gave after the learned potential's quench.", "known_error": "Against 31 measured amorphous metals it was 3% high on average, and its root-mean-square error in a change was 9%.", "g_per_cm3": 9.69}, "resistivity": {"method": "Calculated by the Kubo–Greenwood formula, in r²SCAN without spin, by our plane-wave PAW DFT code, at 500 eV on a shifted 3×3×3 mesh. The formula's delta function is broadened to a half-width of 0.1 eV at 1/e of its height. The conductivity is averaged over the axes. The structure is VASP's relaxed one, with no thermal motion, so the temperature enters only by the Fermi function. Spin–orbit coupling, localisation beyond the cell, and a real sample's impurities, voids and surfaces are left out.", "known_error": "It narrowly missed our bar on 93 measured amorphous metals with under 40% of Mn, Fe and Co. It was about 10% low on average, and the root-mean-square error of the logarithm was 26% (32% among films), against 53% for one constant. By a split made afterwards, the 71 that are based on transition metals give 21% against 28%, with 83% of clearly different pairs in the right order, where our bar is 85%. All ten that measure over 300 µΩ cm came out at 0.4 to 0.7 of that. Only one of the 93 held nitrogen, and none was a boride or phosphide of an early transition metal.", "cautions": ["Some of these results are doubtful; see the notes after them."], "at_300_k_microohm_cm": 151.0, "at_other_broadenings_microohm_cm": {"0.05 eV": 155.0, "0.2 eV": 145.0, "0.4 eV": 140.0}, "notes_on_the_results": {"cautions": ["In this cell, the program found no broadening at which the conductivity is level at 300 K.", "Among the checked alloys that were calculated at 100 to 200 µΩ cm, one constant did as well as this method (22%), so a small difference from another such alloy may not be real."]}}, "density_of_states": {"method": "Our sums over the same levels, in r²SCAN without spin, by our plane-wave PAW DFT code, each broadened by exp(−x²/s²) with s = 0.15 eV, and counting both spins.", "known_error": "It wasn't checked against measurements. A measured Sommerfeld coefficient is larger than the bare one, by the electrons' coupling to vibrations and spins.", "at_the_fermi_level_per_ev_and_atom": 0.97}, "run_times": ["r²SCAN ground state and Kubo–Greenwood sums in our DFT code (100 atoms): 405 s on 16 vCPUs (AMD EPYC)."]}